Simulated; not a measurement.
{"formula": "RhPSe", "space_group": "P2_13", "property": "infrared spectrum", "method": {"name": "r²SCAN, from the harmonic vibrations at Γ and the Born charges", "program": "dft", "known_error": "In our tests of r²SCAN on 200 measured infrared and Raman lines of 41 crystals, half of the frequencies were within 1.6% and nine in ten within 7%, soft ones worst, but no intensity was compared with a measurement."}, "notes": ["By symmetry, the optical modes are 3A + 3E, seen in Raman spectra alone; and 8T, seen in both Raman and infrared spectra.", "Only a few kinds of bond are examined in naming a mode's motion, so it may also stretch others.", "The lines are at their harmonic, transverse frequencies. Stability away from Γ wasn't calculated. Intensities are areas, averaged over directions and for a mole of the formula as it's written. A relative one has the largest as 100, and is null where symmetry forbids the line. Only the main shares of the kinetic energy are given.", "The remaining notes are on the crystal's structure and ground state.", "A real form can lie above another if it is made at high pressure or temperature. DFT can also misrank two forms, as r²SCAN puts rutile above anatase, and hcp Co above bcc.", "The gap in r²SCAN is typically 20 to 30% too narrow, by our tests."], "structure": {"cell": {"a": 5.826}, "sites": [["Rh", "4a", 0.0138, 0.0138, 0.0138], ["P", "4a", 0.6135, 0.6135, 0.6135], ["Se", "4a", 0.3847, 0.3847, 0.3847]], "relaxed_in": "r²SCAN", "starting_structure": "a calculated one from the Materials Project"}, "values": {"infrared_active_lines": 8, "strongest_line_cm-1": 381, "its_intensity_km_per_mol": 521, "total_intensity_km_per_mol": 1045, "highest_polar_longitudinal_frequency_cm-1": 408, "lines": [{"frequency_cm-1": 146, "symmetry": "A", "relative_intensity": null, "raman_active": true, "kinetic_energy": "Rh 48%, Se 42%"}, {"frequency_cm-1": 148, "symmetry": "T", "relative_intensity": 3, "raman_active": true, "kinetic_energy": "Rh 51%, Se 40%"}, {"frequency_cm-1": 159, "symmetry": "E", "relative_intensity": null, "raman_active": true, "kinetic_energy": "Rh 51%, Se 45%"}, {"frequency_cm-1": 210, "symmetry": "T", "relative_intensity": 7, "raman_active": true, "kinetic_energy": "Rh 85%"}, {"frequency_cm-1": 216, "symmetry": "T", "relative_intensity": 5, "raman_active": true, "kinetic_energy": "Se 88%"}, {"frequency_cm-1": 225, "symmetry": "A", "relative_intensity": null, "raman_active": true, "kinetic_energy": "Rh 50%, Se 48%"}, {"frequency_cm-1": 232, "symmetry": "E", "relative_intensity": null, "raman_active": true, "kinetic_energy": "Se 55%, Rh 40%"}, {"frequency_cm-1": 243, "symmetry": "T", "relative_intensity": 2, "raman_active": true, "kinetic_energy": "Rh 49%, Se 49%"}, {"frequency_cm-1": 251, "symmetry": "T", "relative_intensity": 8, "raman_active": true, "kinetic_energy": "Se 60%, Rh 34%"}, {"frequency_cm-1": 343, "symmetry": "E", "relative_intensity": null, "raman_active": true, "kinetic_energy": "P 90%", "motion": "stretches Rh–P"}, {"frequency_cm-1": 357, "symmetry": "T", "relative_intensity": 38, "raman_active": true, "kinetic_energy": "P 91%", "motion": "stretches Rh–P"}, {"frequency_cm-1": 368, "symmetry": "A", "relative_intensity": null, "raman_active": true, "kinetic_energy": "P 88%", "motion": "stretches P–Se"}, {"frequency_cm-1": 381, "symmetry": "T", "relative_intensity": 100, "raman_active": true, "kinetic_energy": "P 87%", "motion": "stretches Rh–P"}, {"frequency_cm-1": 395, "symmetry": "T", "relative_intensity": 38, "raman_active": true, "kinetic_energy": "P 86%", "motion": "stretches P–Se"}]}, "ground_state": {"method": "r²SCAN", "program": "dft", "energy_above_hull_meV_per_atom": 20, "magnetic_order": "none"}, "notes_on_the_results": {"notes": ["The Born charges, as means over directions and each element's atoms, are −3.11 for Rh, 2.75 for P and 0.36 for Se. A line's dipole needn't follow from the mean Born charges, since their principal values run from −4.36 to −2.48 for Rh and from 0.08 to 0.90 for Se. A flat surface's strongest phonon polariton, at which the permittivity is −1, lies at 407 cm⁻¹.", "The remaining notes are on the crystal's structure and ground state.", "The crystal lies 20 meV per atom above another structure of this formula, one from Alexandria in space group Pca2_1."]}, "run_times": {"this_property": ["r²SCAN DFPT Γ-point phonons, permittivity and Born charges with their ground state (12 atoms, 5×5×5 k-mesh, further k-points of its own for the field's response): 39 s on 16 vCPUs (AMD EPYC)."]}}